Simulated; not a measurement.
{"formula": "Mn2Rh3Pt4", "space_group": "C2/m", "property": "plasma frequency and Fermi velocity", "method": {"name": "r²SCAN", "program": "The DFT code and BoltzTraP2 26.3.1", "known_error": "In our tests on 28 metals, its plasma frequencies missed the measured ones by 13% in the median and were mostly too high, most of all in the magnets Fe and FeSn, at 1.7 and 2.6 times the measured."}, "notes": ["BoltzTraP2 interpolated the bands from 1649 irreducible k-points. The sums over the Fermi surface are at 300 K, without spin–orbit coupling. The plasma frequency is Drude's, unscreened. All electrons are taken to have one mean free path λ, which isn't calculated. Correlations that make electrons heavier are left out.", "These are the figures of the magnetic order that is given, and can change much with that order.", "The remaining notes are on the crystal's structure and ground state.", "r²SCAN can give a metal moments that are too large, or that the real one lacks, and can choose the wrong order."], "values": {"plasma_frequency_eV": 2.78, "rms_fermi_velocity_1e5_m_per_s": 2.07, "resistivity_times_mean_free_path_1e-16_ohm_m2": 14.9, "lowest_plasma_frequency_eV": 2.39, "highest_plasma_frequency_eV": 3.09, "resistivity_times_mean_free_path_along_best_axis_1e-16_ohm_m2": 12.9, "resistivity_times_mean_free_path_along_worst_axis_1e-16_ohm_m2": 17.9}, "structure": {"cell": {"a": 8.657, "b": 3.869, "c": 8.211, "beta": 108.43}, "sites": [["Mn", "4i", 0.3337, 0, 0.7771], ["Rh", "2a", 0, 0, 0], ["Rh", "4i", 0.3336, 0, 0.4495], ["Pt", "4i", 0.0003, 0, 0.6681], ["Pt", "4i", 0.3324, 0, 0.1107]], "relaxed_in": "r²SCAN", "starting_structure": "a calculated one from the Alexandria database"}, "ground_state": {"method": "r²SCAN", "program": "dft", "energy_above_hull_meV_per_atom": 54, "magnetic_order": "antiferromagnetic"}, "notes_on_the_results": {"notes": ["The plasma frequency is 3.09 eV at 3° from the normal to the ab plane, 2.80 along b and 2.39 at 3° from a, with a root mean square of 2.78. On their own k-mesh, these sums have 1.00 states per eV and atom at the Fermi level.", "The resistivity times λ is 12.9 × 10⁻¹⁶ Ω m² at 4° from the normal to the ab plane, 14.7 along b and 17.9 at 4° from a, with a harmonic mean of 14.9."]}, "run_times": {"this_property": ["r²SCAN single point with band energies, 13 runs (18 atoms, 350 k-points, spin-polarised): from 51 s (bands at 88 k-points) to 2.2 min (bands at 274 k-points) on 16 vCPUs, summing to 20 min.", "BoltzTraP2, band interpolation and Boltzmann transport, 4 runs (18 atoms, 26 bands): from 6 s (88 irreducible k-points) to 19 s (1,649 irreducible k-points) on 4 vCPUs (AMD EPYC), summing to 39 s.", "Together these used 5.3 vCPU-hours."]}}